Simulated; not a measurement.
{"formula": "Zr2OsPdSb2", "space_group": "I-42d", "property": "band gap", "method": {"name": "HSE06, without phonons or spin–orbit coupling, but for the values that name the coupling", "program": "dft", "known_error": "In our tests on 13 compounds of Ru, Rh or Os without moments, to which it gave under 2.3 eV, HSE06's gap was always wider than the measured one, by 0.35 eV on average."}, "notes": ["HSE06's band edges were sought on its k-mesh, at points where the ground state's bands lie at or near their edges, and where its own levels pointed to a narrower gap. So a place that symmetry doesn't fix is usually taken from those bands, and is only rough.", "The change that spin–orbit coupling makes to the gap is from HSE06 made self-consistent with it.", "Coordinates of k are in the reciprocal axes of the conventional cell."], "structure": {"cell": {"a": 6.352, "c": 12.684}, "sites": [["Zr", "8d", 0.2471, 0.25, 0.125], ["Os", "4a", 0, 0, 0], ["Pd", "4b", 0, 0, 0.5], ["Sb", "8d", 0.7566, 0.25, 0.125]], "relaxed_in": "r²SCAN", "starting_structure": "a calculated one from the Open Quantum Materials Database"}, "values": {"band_gap_eV": 1.29, "gap_type": "indirect", "valence_top_at": "Γ", "conduction_bottom_at": "near k = (0, 0, 0.67)", "least_direct_gap_eV": 1.52, "least_direct_gap_at": "near k = (0.09, 0, 0.32)", "band_gap_with_spin_orbit_eV": 1.19, "least_direct_gap_with_spin_orbit_eV": 1.44}, "ground_state": {"method": "r²SCAN", "program": "dft", "energy_above_hull_meV_per_atom": 0, "band_gap_eV": 1.03, "band_gap_with_spin_orbit_eV": 0.96, "magnetic_order": "none"}, "run_times": {"this_property": ["HSE06 single point with band energies, 2 runs (12 atoms): 13 s (16 k-points, bands at 2 k-points) and 44 s (75 k-points, bands at 5 k-points) on 16 vCPUs.", "HSE06+SOC single point with band energies (12 atoms, 16 k-points, bands at 2 k-points): 3.2 min on 32 vCPUs (Intel Xeon).", "Together these used 2.0 vCPU-hours."]}}